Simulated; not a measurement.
{"formula": "Pm6CoBr10", "space_group": "P-1", "property": "magnetic ground state among collinear orders", "method": {"name": "r²SCAN+rVV10", "program": "our DFT code", "known_error": "On insulators without a U in our tests, it told rightly whether a magnet has a net moment or is an antiferromagnet in 124 of 135, missed measured ordered moments by 0.4 μB on average, and gave an order to 9 of 22 that really have none. Its competing phases and elements may have used any of our builds. Put on one zero, their energies agreed within 0.13 meV per atom in nine of ten, but about one magnetic run in fifty ended in another state."}, "notes": ["The moments are spins alone, and a site's is that within a sphere whose radius is about 0.4 of its atom's shortest bond.", "A label such as Pm1 counts that element's sites, in the structure's order.", "Pm is calculated as trivalent, with its 4f electrons held in the core, so their moment and levels are left out. Its PAW file is pslibrary's, regenerated with an added f projector that was set by agreement with VASP.", "Without a U, the gap in r²SCAN+rVV10 of a compound with moments on an open d shell can be several times too narrow."], "caution": "Some of these results are doubtful; see the notes after them.", "structure": {"cell": {"a": 7.417, "b": 9.114, "c": 9.269, "alpha": 109.21, "beta": 97.51, "gamma": 106.61}, "sites": [["Pm", "2i", 0.0248, 0.7071, 0.9091], ["Pm", "2i", 0.124, 0.0433, 0.7479], ["Pm", "2i", 0.3737, 0.1461, 0.186], ["Co", "1a", 0, 0, 0], ["Br", "2i", 0.0899, 0.3714, 0.8214], ["Br", "2i", 0.1919, 0.7261, 0.6374], ["Br", "2i", 0.2693, 0.0856, 0.4618], ["Br", "2i", 0.3713, 0.4759, 0.2784], ["Br", "2i", 0.4481, 0.8177, 0.0859]], "relaxed_in": "r²SCAN+rVV10", "starting_structure": "a guess, made by putting other elements into another crystal's structure, and relaxing or resizing it with learned potentials"}, "values": {"magnetic_order_without_4f_moments": "antiferromagnetic", "kind_of_order_is_decided_in_this_method": true, "net_moment_without_4f_moments_μB_per_formula_unit": 0.0, "site_moments_without_4f_moments_μB": {"Pm1": [0.08, -0.08], "Pm2": [0.06, -0.06], "Pm3": [0.06, -0.06], "Co": [0.52, -0.52]}, "list_of_orders": [{"order": "the ground state's order (spins opposed in all of the Co–Co pairs at 7.42 Å, all at 9.11 Å and all at 9.27 Å)", "energy_meV_per_magnetic_atom": -1.6}, {"order": "spins opposed in all of the Co–Co pairs at 7.42 Å, all at 9.11 Å and none at 9.27 Å", "energy_meV_per_magnetic_atom": -1.1}, {"order": "spins opposed in all of the Co–Co pairs at 7.42 Å, none at 9.11 Å and all at 9.27 Å", "energy_meV_per_magnetic_atom": -0.9}, {"order": "spins opposed in all of the Co–Co pairs at 7.42 Å, none at 9.11 Å and none at 9.27 Å", "energy_meV_per_magnetic_atom": -0.8}, {"order": "parallel spins on Co", "energy_meV_per_magnetic_atom": 0}]}, "ground_state": {"method": "r²SCAN+rVV10", "program": "our DFT code", "energy_above_hull_meV_per_atom": 0}, "notes_on_the_results": {"notes": ["By their coarse meshes of k-points, the list's energies can be several meV off.", "Going by its neighbours Nd and Sm, Pm is probably divalent in salts such as its diiodide, but is held trivalent here. So this crystal may really lie above a mixture that holds Pm²⁺.", "Spins are opposed in all of the Co–Co pairs at 7.42 Å and in all at 9.11 Å. The spins form alternating (1 −1 1) layers, 5.3 Å apart. The spins lie 7.4 Å or more apart and hardly couple, so they would be paramagnetic at all but the lowest temperatures.", "This is the lowest state found from 13 collinear starts. The list's distances and energies, per Co, are from rougher runs with fewer k-points, on the structure relaxed from parallel spins. With the full k-points, and relaxed only where that promised a gain, this state lies 1.6 meV per Co below the state whose large Co spins are parallel. Relaxing this order promised next to no gain, so its structure is the one to which the parallel start relaxed. The list leaves out further states, from −0.6 up."]}}